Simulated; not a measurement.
{"formula": "TlBiS2", "space_group": "R-3m", "property": "point defect", "of": {"defect": "interstitial H"}, "method": {"name": "r²SCAN+rVV10 supercell at one k-point, searched from several starting structures in PBEsol, corrected for its size, and set against HSE06's band edges", "program": "VASP 6.6.1, with our DFT code for the band edges and the permittivity, and pydefect 0.10.1 for the correction", "known_error": "Hydrogen's levels were 0.07 eV from measured ones on average in eight semiconductors; formation energies were 0.5 eV off for Schottky and Frenkel pairs, nearly all in halides, and a like calculation of neutral oxygen vacancies was 0.8 eV off."}, "notes": ["Charges from +1 to −1 were calculated, in a supercell of 48 atoms whose images lie 11.3 Å apart. There, at one mean-value k-point, away from Γ, VASP relaxed ten defect structures with PBEsol, and then, with r²SCAN+rVV10, the best at each charge that the defect held. A relaxation stops, often at its first step in the second functional, once it is predicted to gain under 4 meV more in the first or 8 meV in the second, and that gain is counted. One that runs out of steps may have up to 50 meV left. The size correction (after Kumagai and Oba) uses a static permittivity of 63 to 101 by axis.", "H₂ is taken as no richer than at 1000 K and 1 bar, and all else is at 0 K. Steam and hydrogen's other gaseous compounds are counted only as solids at 0 K, so in a crystal that hydrogen reduces easily the true formation energy is higher.", "The remaining notes are on the crystal's structure and ground state.", "The ground state's two gaps alone don't show whether spin–orbit coupling has inverted the bands.", "Without spin–orbit coupling, the gap in r²SCAN+rVV10 of a compound of Pb, Bi or Po can be far wider than the real one, as it is in PbTe and Bi₂Te₃.", "With spin–orbit coupling a gap in r²SCAN+rVV10 is usually too narrow, unless the bands are inverted, so it needn't be nearer the real one than the gap without."], "caution": "Some of these results are doubtful; see the notes after them.", "structure": {"cell": {"a": 4.095, "c": 22.098}, "sites": [["Tl", "3a", 0, 0, 0], ["Bi", "3b", 0, 0, 0.5], ["S", "6c", 0, 0, 0.2376]], "relaxed_in": "r²SCAN+rVV10", "starting_structure": "a measured one from the Crystallography Open Database"}, "values": {"host_band_gap_eV": 0.83, "stable_charges": [1, -1], "further_charges_may_be_stable": true, "transition_levels": [{"charges": "+1/-1", "above_valence_band_eV": 0.78, "below_conduction_band_eV": 0.05}], "formation_energy_with_fermi_level_at_valence_band_top_eV": {"+1": 0.91, "-1": 2.47}, "formation_energy_with_fermi_level_in_mid_gap_eV": 1.33, "growth_for_these_energies": {"favours_the_defect": "most", "chemical_potentials_from_elements_at_0_K_eV": {"H": -0.71}, "in_equilibrium_with": ["H₂ gas at 1000 K and 1 bar"]}}, "ground_state": {"method": "r²SCAN+rVV10", "program": "our DFT code", "energy_above_hull_meV_per_atom": 0, "magnetic_order": "none"}, "notes_on_the_results": {"notes": ["Aligned by the mean electrostatic potential, HSE06's valence-band top lies 0.15 eV below r²SCAN+rVV10's, and its conduction-band bottom 0.07 eV above r²SCAN+rVV10's, whose gap is 0.61 eV with the supercell's settings. These values leave out spin–orbit coupling, which narrows the ground state's gap by 0.52 eV. Unless it is said below, a deep level stays put while those edges move, so its depth changes by that edge's shift.", "The level (+1/−1) takes more than one electron at once, but there the charge 0 lies 0.05 eV higher by a hydrogen-like estimate, so near that a negative U isn't shown.", "At a charge of +1, it has 1 S at 1.36 Å. At a charge of −1, it has 1 Bi at 1.99 Å.", "The level (+1/−1) lies so near the conduction-band bottom that the charge −1 may not be stable. Only its likeliest places were calculated, so a lower one may have been missed. Only the nearest neighbours are listed, so longer bonds may be left out."]}, "run_times": {"this_property": ["Our DFT code, r²SCAN single point, 2 runs (4 atoms): 3 s (100 k-points) and 3 s (392 k-points) on 4 vCPUs (AMD EPYC).", "Our DFT code, r²SCAN single point with band energies, 2 runs (4 atoms, 256 k-points): 3 s (bands at 14 k-points) and 5 s (bands at 150 k-points) on 4 vCPUs (AMD EPYC).", "Our DFT code, HSE06 single point with band energies (4 atoms, 196 k-points, bands at 1 k-point): 44 s on 16 vCPUs (Intel Xeon).", "Our DFT code, r²SCAN single point with band energies (4 atoms, 196 k-points, bands at 4 k-points): 7 s on 4 vCPUs (Intel Xeon).", "Our DFT code, r²SCAN DFPT Γ-point phonons, permittivity and Born charges with their ground state (4 atoms, 392 k-points, further k-points of its own for the field's response): 30 s on 16 vCPUs (Intel Xeon).", "Our DFT code, r²SCAN DFPT Γ-point phonons with their ground state (4 atoms, 1,728 k-points): 38 s on 16 vCPUs (Intel Xeon).", "pydefect, finite-size charge corrections, 10 runs: 2 to 3 s each on 4 vCPUs (AMD EPYC), summing to 24 s.", "Its runs, timed or not, include those on the perfect crystal, and any on an element, but not those behind its hull of competing phases."]}}